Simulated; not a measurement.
{"step": "SiF3* → SiF2* + F*", "face": "tetragonal MoSi₂(110)", "about": "Part of a network of reactions for the thermal atomic layer deposition of MoSi2 on itself. The slab was cut from the crystal at rev-vdW-DF2's lattice (a = 3.215, c = 7.867 Å), and is 6.8 Å thick, with its lowest 50% of atoms held and Mo and Si outermost. In rev-vdW-DF2 its surface energy is 8% above that of the lowest face that was tried, (112), at chemical potentials midway between those of the film's equilibria with its two neighbouring solids. In rev-vdW-DF2's tests of this slab with Cl, CO and an adatom, a finer k-mesh than the energies' moved an energy of adsorption by up to 0.005 eV (0.2%), a wider cell (where the site was the same) by 0.007 eV (0.3%), and more held layers by 0.04 eV (2.1%), where the percentages are of those energies' mean size. The film is taken to be this form of the crystal, though it may grow in another, or be amorphous.", "method": "Plane-wave PAW DFT in our DFT code. rev-vdW-DF2 made the structures and vibrations, from starts that learned potentials proposed, and r²SCAN+rVV10, optB88-vdW and RPBE are single points on those structures. optB88-vdW is close kin to rev-vdW-DF2, so their agreement shows little, and RPBE has no dispersion, so it binds large fragments too weakly. A star marks what is adsorbed. Each fragment is alone in its cell on a clean face, where a film that grows is crowded and rough. Energies are electronic, with no zero-point energy unless they say so. The slab is Mo28Si56, with its lowest 42 atoms held, in a cell of 1.25 nm² by 22.5 Å, with a dipole correction. Its k-mesh is 2×2 shifted for structures and 3×3 for energies, which are extrapolated from a Gaussian smearing of 0.2 eV. Each energy had a search for lower electronic states. rev-vdW-DF2's also tested for a magnet, and the other methods have spin only where it found one. Wavenumbers are with the slab held still, so by the reduced mass the stretch of a bond to one of its atoms is too low, by up to about half where that atom is much the lighter. Reactants and products are each at their lowest found, and apart, from runs that aren't among those timed here. Atoms count as bonded within 1.22 times the sum of their covalent radii plus 0.1 Å, and hollows of different stacking aren't told apart.", "search": "The learned potential PET-MAD began 18 scans and 40 guesses with the bonds half made, and refined the lowest, which it also tried at 24 other places. Another learned potential climbed from 32 copies of the lowest tops. DFT tried 2 of the lowest paths, and a lower one may exist. Moves between sites and conformers are taken to be faster than the step. One calculator jumped between all these structures, which is the likely cause of any warning on its trajectory's energy.", "known_errors": ["Against 15 barriers of small molecules on Ru, Rh, Ir and NiAl, derived from measurements (three are those of functionals that match molecular beams, one of them RPBE), the mean absolute error was 0.41 eV (46% of the mean size) in rev-vdW-DF2, 0.50 (55%) in r²SCAN+rVV10, 0.35 (39%) in optB88-vdW and 0.16 (18%) in RPBE. On average rev-vdW-DF2 put the 7 from the gas 0.56 eV (77%) too low, the 5 splittings on the surface 0.29 eV (31%) too low and the 3 recombinations 0.28 eV (22%) too high. In rev-vdW-DF2, 29 differences between them of over 0.2 eV (0.87 on average) were 58% off, and 86% had the right sign. So rev-vdW-DF2 missed our pass mark (0.2 eV and 25%, with differences under 50% off and 85% right in sign). RPBE met it. Trends between faces are barely tested. No measured case had a halogen, a precursor or a large ligand, or was on Mo or a silicide.", "A random 162 steps were searched again on PET-MAD alone, about three times as hard and from another seed. In rev-vdW-DF2 its top was over 0.1 eV lower (about 14% of a typical barrier) in 24, and that much higher in 11. Only 10 of the lower ones were converged saddles that lead to the products, and those were at most 0.5 eV lower.", "As a test of the program alone, VASP made r²SCAN+rVV10 single points on the same structures for 1099 steps of smaller fragments without spin. Its barriers differed from our DFT code's by a mean 0.004 eV (0.6% of their mean size), and by at most 0.03."], "outcome": "The top is a saddle that was converged on DFT's forces, with a negative curvature along its mode. DFT relaxations from its two sides gave the structures before and after it. Those could stop at 0.05 eV/Å, so either may be a shelf and no true minimum.", "top_above_the_reactants_eV": {"rev-vdW-DF2": 0.7, "r²SCAN+rVV10": 0.8, "optB88-vdW": 0.73, "RPBE": 0.82, "range": "0.12 eV, 16% of their mean size (0.10 eV without RPBE)"}, "reaction_energy_eV": {"rev-vdW-DF2": 0.62, "r²SCAN+rVV10": 0.75, "optB88-vdW": 0.65, "RPBE": 0.69, "range": "0.13 eV, 19% of their mean size (0.13 eV without RPBE)", "signs": "agree"}, "rates": {"about": "By transition-state theory, at kT/h over the highest in free energy of the top and the two sides, with no tunnelling, diffusion or count of equivalent paths. Where two fragments meet, a constant is per site, and is to be multiplied by both coverages. The adsorbate's atoms vibrate harmonically on a rigid slab, with imaginary modes and those under 50 cm⁻¹ raised to that, which understates the entropy of what is loosely bound.", "°C": [200, 300, 400], "forward": {"rev-vdW-DF2_zero_point_change_to_the_top_eV": -0.03, "rev-vdW-DF2_prefactor_over_the_top_at_300_°C_per_s": "5.1e+12", "log10_rate_constant_per_s": {"rev-vdW-DF2": [5.5, 6.8, 7.7], "r²SCAN+rVV10": [4.5, 6.0, 7.0], "optB88-vdW": [5.2, 6.6, 7.5], "RPBE": [4.3, 5.8, 6.9], "range": [1.2, 1.0, 0.8], "range_without_RPBE": [1.0, 0.8, 0.7]}}, "backward": {"rev-vdW-DF2_zero_point_change_to_the_top_eV": 0.0, "rev-vdW-DF2_prefactor_over_the_top_at_300_°C_per_s": "1.9e+12", "log10_rate_constant_per_s": {"rev-vdW-DF2": [11.4, 11.6, 11.7], "r²SCAN+rVV10": [11.8, 11.9, 12.0], "optB88-vdW": [11.5, 11.7, 11.8], "RPBE": [10.9, 11.2, 11.4], "range": [0.9, 0.7, 0.6], "range_without_RPBE": [0.4, 0.3, 0.3]}}}, "in_rev-vdW-DF2": {"apart": {"SiF3*": "Si to 1 Mo", "F*": "F to 1 Mo", "SiF2*": "Si to 1 Mo"}, "along_the_path": {"before": {"eV_against_the_top_on_the_structures_mesh": -0.75, "parting_F1–Si2_Å": 1.62, "bonded": "Si to 1 Mo"}, "top": {"eV_against_the_top_on_the_structures_mesh": 0.0, "parting_F1–Si2_Å": 2.81, "bonded": "F to 1 Si; Si to 1 Mo"}, "after": {"eV_against_the_top_on_the_structures_mesh": -0.02, "parting_F1–Si2_Å": 3.03, "bonded": "F to 1 Mo and 1 Si; Si to 1 Mo"}}, "at_the_top": {"bonds_to_the_slab_Å": {"F1–Si(s)": [1.73], "Si2–Mo(s)": [2.36]}, "own_bonds_Å": {"Si2–F3": 1.61, "Si2–F4": 1.61}, "bader_charge_e": -0.89, "bader_charges_e": {"F1": -0.87, "Si2": 1.69, "F3": -0.85, "F4": -0.85}, "work_function_eV": {"clean": 4.45, "with_it": 4.9}, "d_band_centre_of_the_bonded_atoms_when_clean_eV": -0.11, "largest_move_of_a_slab_atom_Å": 0.21, "wavenumbers_cm-1": "43i 36 44 57 176 188 199 257 373 456 826 845", "structure_Å": "F1 0.00 0.00 1.76; Si2 1.49 2.32 2.27; F3 2.54 1.63 3.27; F4 0.33 2.75 3.30; Si(s) -0.19 0.68 0.17; Mo(s) 1.57 2.57 -0.08"}}, "run_times": ["a search for a fragment's poses with the learned potential PET-MAD (88 atoms): 524 s on 16 vCPUs (Intel Xeon).", "a search for a step's saddles with the learned potential PET-MAD (88 atoms): 1,266 s on 16 vCPUs (AMD EPYC).", "rev-vdW-DF2 search for a saddle and its ends in our DFT code, with the learned potential PET-MAD choosing the steps, 2 runs (88 atoms): 369 to 534 s each on 16 vCPUs (AMD EPYC, Intel Xeon).", "rev-vdW-DF2 relaxation of a slab in our DFT code (84 atoms): 23 s on 16 vCPUs (AMD EPYC).", "rev-vdW-DF2 single point on a slab in our DFT code, with a search for lower electronic states, 3 runs (84 to 88 atoms): 35 to 324 s each on 16 vCPUs (AMD EPYC, Intel Xeon).", "r²SCAN+rVV10 single point on a slab in our DFT code, with a search for lower electronic states, 2 runs (84 to 88 atoms): 93 to 251 s each on 16 vCPUs (AMD EPYC, Intel Xeon).", "optB88-vdW single point on a slab in our DFT code, with a search for lower electronic states, 2 runs (84 to 88 atoms): 60 to 63 s each on 16 vCPUs (Intel Xeon).", "RPBE single point on a slab in our DFT code, with a search for lower electronic states, 2 runs (84 to 88 atoms): 83 to 101 s each on 16 vCPUs (AMD EPYC, Intel Xeon).", "searches for saddles and their ends with a learned potential, and not DFT (88 atoms): 14 s on one shared H100.", "rev-vdW-DF2 force constants of an adsorbate by finite differences in our DFT code (88 atoms): 246 s on 16 vCPUs (AMD EPYC)."]}